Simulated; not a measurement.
{"formula": "Rb3CuF5", "space_group": "P4/mbm", "property": "relaxed structure and formation energy", "method": {"name": "r²SCAN", "program": "dft", "known_error": "On oxides and halides in our tests, it missed measured formation enthalpies by 0.07 eV per atom and volumes by 1% on average. Its competing phases and elements may have used any of our builds. Put on one zero, their energies agreed within 0.13 meV per atom in nine of ten, but about one magnetic run in fifty ended in another state."}, "notes": ["A learned potential took the relaxation's first steps, and DFT finished it. No distortion of lower symmetry was looked for, except any that an order of spins or orbitals brings, so the crystal may be unstable against one.", "The hull is built from a list of measured and predicted phases of these elements, in the same method. Most of those were relaxed by a learned potential and then loosely by DFT, which in a few left the potential's cell as it was.", "In our tests the cohesive energies of 22 transition metals missed by 0.4 eV per atom on average, and a compound carries its elements' errors in proportion.", "A label such as Rb1 counts that element's sites, in the structure's order.", "The formation energy is relative to bcc Rb, fcc Cu and F₂ molecules.", "Our list of phases has no other structure of this formula, so none was compared.", "r²SCAN can choose the wrong magnetic order, or give one to a crystal that really has none."], "caution": "Some of these results are doubtful; see the notes after them.", "structure": {"cell": {"a": 7.337, "c": 6.366}, "sites": [["Rb", "2a", 0, 0, 0], ["Rb", "4h", 0.1739, 0.6739, 0.5], ["Cu", "2d", 0, 0.5, 0], ["F", "2b", 0, 0, 0.5], ["F", "8k", 0.3709, 0.8709, 0.2039]], "relaxed_in": "r²SCAN", "before_relaxation": {"source": "a calculated one from the Alexandria database", "space_group": "P4/mbm", "cell": {"a": 7.506, "c": 6.458}, "sites": [["Rb", "2a", 0, 0, 0], ["Rb", "4h", 0.1769, 0.6769, 0.5], ["Cu", "2d", 0, 0.5, 0], ["F", "2b", 0, 0, 0.5], ["F", "8k", 0.3722, 0.8722, 0.2048]]}}, "values": {"formation_energy_eV_per_atom": -2.58, "energy_above_hull_meV_per_atom": 39, "cohesive_energy_eV_per_atom": 3.75, "band_gap_eV": 2.43, "gap_is_direct": false, "least_direct_gap_eV": 2.86, "density_g_per_cm3": 4.02, "volume_Å3_per_atom": 19.04, "magnetic_order": "ferromagnetic", "kind_of_order_is_decided_in_this_method": false, "net_moment_μB_per_formula_unit": 1.0, "dimensions_of_bonding": 3, "is_polar": false, "nearest_neighbours_Å": {"Cu–F": 1.86, "Rb–F": 2.71}, "neighbours": {"Rb1": "10 F (8 at 3.16 and 2 at 3.18 Å)", "Rb2": "8 F (2 at 2.71, 2 at 2.78 and 4 at 2.93 Å)", "Cu": "4 F at 1.86 Å [CuF₄ square]", "F1": "6 Rb (4 at 2.71 and 2 at 3.18 Å)", "F2": "1 Cu at 1.86 Å and 5 Rb (1 at 2.78, 2 at 2.93 and 2 at 3.16 Å)"}, "shortest_distances_of_other_pairs_Å": {"Rb–Rb": 3.61, "Rb–Cu": 3.66}, "lowest_mixture_of_other_formulas": [{"formula": "Rb2CuF4", "space_group": "Cmce", "share_of_atoms": 0.778, "formation_energy_eV_per_atom": -2.547, "structure_is_by_analogy": true}, {"formula": "RbF", "space_group": "Fm-3m", "share_of_atoms": 0.222, "formation_energy_eV_per_atom": -2.87, "structure_is_from": "the Materials Project"}], "energy_above_that_mixture_meV_per_atom": 39}, "notes_on_the_results": {"notes": ["The lowest orders that were compared lie within 1 meV per magnetic atom of each other, so in this method the crystal would order only below about 10 K, if at all, unless other pairs of spins couple more strongly.", "The relaxed crystal is itself among the listed phases, one from Alexandria.", "The magnetic order is undecided, since the lowest states are too close to rank with confidence.", "The band gap runs from the top of the valence bands at M in the majority spin to the bottom of the conduction bands at R in the other. The least direct gap within one spin lies at Z.", "Without a U, the gap in r²SCAN of a compound with moments on an open d shell can be several times too narrow."]}, "run_times": {"relaxation_and_ground_state": ["The learned potential PET-MAD, first guess at the structure, which DFT may not use (18 atoms): 9 s on 4 vCPUs (AMD EPYC).", "r²SCAN single point, 8 runs: from 12 s (18 atoms, 36 k-points, light settings) to 41 s (36 atoms, 18 k-points, spin-polarised, light settings) on 4 vCPUs (Intel Xeon), summing to 3.5 min.", "r²SCAN single point, 5 runs (spin-polarised): from 12 s (36 atoms, 16 k-points, light settings) to 18 s (18 atoms, 108 k-points) on 16 vCPUs (Intel Xeon), summing to 73 s.", "r²SCAN relaxation (18 atoms, 36 k-points, spin-polarised, 4 steps): 14 s on 16 vCPUs (Intel Xeon).", "r²SCAN single point with band energies, 2 runs (18 atoms, 108 k-points, spin-polarised): 18 s (bands at 17 k-points) and 21 s (bands at 36 k-points) on 16 vCPUs (Intel Xeon).", "Together these used 48 vCPU-minutes."]}}